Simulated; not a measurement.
{"formula": "Eu2Sn2O7", "space_group": "Fd-3m", "property": "lattice thermal conductivity", "of": {"temperature_K": 300}, "method": {"name": "the phonons' Boltzmann equation with three-phonon, four-phonon and isotope scattering but none by spins, and wave-like tunnelling between branches, on forces from r²SCAN", "program": "The DFT code, phono3py 4.13 and FourPhonon 1.3, with our own scripts for the force constants", "known_error": "In our test of r²SCAN near 300 K on 44 crystals that are bonded in three dimensions, it lay typically 13% above single crystals' measured values and 50% above polycrystals', and one in ten was off by a factor of 2. None of those was a metal or a magnet, or held hydrogen."}, "notes": ["The crystal is taken as perfectly ordered, and any mixing of its elements on one kind of site, as in a solid solution, would usually lower the conductivity, and greatly if their masses differ widely.", "The conductivity is a mean over directions, for the perfect lattice as it is at 0 K, whether or not that survives to this temperature.", "The force constants were fitted to the forces in 32 randomly displaced supercells, with Born charges found by perturbation theory with PBEsol+U, on the crystal as relaxed in that, with a U of 8.8 eV on Eu.", "The forces are those of the ferromagnetic state that was calculated, at 0 K. Heat that the spins carry is left out, and so is their scattering of phonons. That scattering would lower the lattice's part, above all where the spins are disordered. In our test at 300 K, MnF₂, MnO and MnTe, and NiO and Fe₂O₃ with a U, came out at 0.7 to 1.4 times their measured conductivities, but Cr₂O₃ at 3.4 times.", "The strongest bonds set the cubic forces' share, which says little of a loosely held atom.", "The carriers' medians are weighted by the heat that each mode carries, and that of the free path needn't be the product of the other two. These medians follow whichever modes still carry the heat, so more scattering can raise them.", "Branches are counted from the lowest at each wavevector.", "The phonons' mesh has 343 wavevectors, and a listed mode's share of the heat is that of all its equivalent wavevectors together. The modes nearest Γ also stand for the longer waves that the mesh misses, so their shares, and those of the lowest frequencies, depend on the mesh.", "Tunnelling between branches is in the conductivity, and is left out of the shares of the heat and of the medians.", "The heat capacity and the diffusivity too are the vibrations' alone.", "Wavevectors q are in the reciprocal axes of the conventional cell.", "The values leave out spin–orbit coupling.", "The remaining notes are on the crystal's structure and ground state.", "r²SCAN puts Eu's filled 4f levels too high, which narrows the gap of a compound of divalent Eu or closes it, and its volume can be 5% too small. It also binds trivalent Eu too weakly, by about 0.6 eV for each Eu atom beyond its usual error, in our test against measurement.", "Beside the open 4f shell of trivalent Ce, Eu or Yb, the gap in r²SCAN usually opens at the 4f levels, and was 4 to 8 times too narrow in our tests on five oxides.", "r²SCAN can choose the wrong magnetic order, or give one to a crystal that really has none."], "caution": "The crystal's structure or ground state is in some doubt; see the notes after the results.", "structure": {"origin_choice": 2, "cell": {"a": 10.507}, "sites": [["Eu", "16c", 0, 0, 0], ["Sn", "16d", 0.5, 0.5, 0.5], ["O", "8a", 0.125, 0.125, 0.125], ["O", "48f", 0.4153, 0.125, 0.125]], "relaxed_in": "r²SCAN", "starting_structure": "a calculated one from the Materials Project"}, "values": {"conductivity_W_per_m_K": 7.8, "isotopically_pure_conductivity_W_per_m_K": 7.8, "conductivity_in_100_nm_grains_W_per_m_K": 3.9, "frequency_below_which_heat_is_carried_in_100_nm_grains_cm-1": {"50%": 71, "90%": 219}, "percent_of_heat_by_the_lowest_three_branches_in_100_nm_grains": 61, "lattice_thermal_diffusivity_mm2_per_s": 3.1, "isochoric_heat_capacity_MJ_per_m3_K": 2.49, "heat_carriers": {"median_free_path_nm": 170, "median_speed_km_per_s": 3.4, "median_lifetime_ps": 28, "percent_of_heat_capacity_that_carries_half_the_heat": 0.3}, "frequency_below_which_heat_is_carried_cm-1": {"50%": 51, "90%": 146}, "percent_of_heat_by_frequency_cm-1": {"0 to 50": 47, "50 to 75": 28, "75 to 100": 7, "100 to 125": 6, "125 to 150": 2, "150 to 175": 2, "175 to 200": 1, "200 to 225": 2, "over 225": 5}, "percent_of_heat_by_branch": {"1": 31, "2": 29, "3": 20, "4": 0, "5": 0, "6": 2, "7 to 66": 18}, "modes_that_carry_the_most_heat": [{"branch": 2, "at": "q = (1/7, 1/7, 1/7)", "equivalent_wavevectors": 8, "frequency_cm-1": 28, "speed_km_per_s": 3.4, "lifetime_ps": 130, "percent_of_heat": 11.8}, {"branch": 1, "at": "q = (1/7, 1/7, 1/7)", "equivalent_wavevectors": 8, "frequency_cm-1": 28, "speed_km_per_s": 3.4, "lifetime_ps": 130, "percent_of_heat": 11.8}, {"branch": 3, "at": "q = (1/7, 1/7, 1/7)", "equivalent_wavevectors": 8, "frequency_cm-1": 49, "speed_km_per_s": 6.0, "lifetime_ps": 29, "percent_of_heat": 8.7}, {"branch": 3, "at": "q = (2/7, 0, 0)", "equivalent_wavevectors": 6, "frequency_cm-1": 56, "speed_km_per_s": 5.9, "lifetime_ps": 43, "percent_of_heat": 8.5}, {"branch": 1, "at": "q = (2/7, 2/7, 0)", "equivalent_wavevectors": 12, "frequency_cm-1": 44, "speed_km_per_s": 3.1, "lifetime_ps": 63, "percent_of_heat": 5.7}, {"branch": 2, "at": "q = (3/7, 1/7, 1/7)", "equivalent_wavevectors": 24, "frequency_cm-1": 51, "speed_km_per_s": 3.1, "lifetime_ps": 26, "percent_of_heat": 4.4}, {"branch": 1, "at": "q = (3/7, 1/7, 1/7)", "equivalent_wavevectors": 24, "frequency_cm-1": 51, "speed_km_per_s": 3.0, "lifetime_ps": 22, "percent_of_heat": 3.5}, {"branch": 1, "at": "q = (2/7, 0, 0)", "equivalent_wavevectors": 6, "frequency_cm-1": 32, "speed_km_per_s": 3.4, "lifetime_ps": 51, "percent_of_heat": 3.3}], "heat_capacity_weighted_anharmonic_linewidth_percent_of_frequency": 2.0, "cubic_forces_at_classical_thermal_displacements_percent_of_harmonic": 15, "four_phonon_percent_of_heat_carrying_phonons_scattering": 4, "tunnelling_percent_of_conductivity": 5}, "ground_state": {"method": "r²SCAN", "program": "dft", "energy_above_hull_meV_per_atom": 0, "magnetic_order": "ferromagnetic"}, "notes_on_the_results": {"notes": ["The conductivity would be 4% higher without four-phonon scattering, and unchanged in the relaxation-time approximation.", "Our own correction for the longest sound waves, which phono3py's mesh samples poorly, gives 21% of the conductivity.", "The grains' walls are taken to scatter every phonon. The conductivity in grains includes 0.40 W/(m K) of tunnelling, which was calculated again with the walls' scattering added to the modes' widths.", "Tunnelling isn't calculated again for the mean values without four-phonon scattering and with one isotope of each element, but is held at 0.40 W/(m K).", "By the fitted force constants, the lowest optical mode at Γ is 83 cm⁻¹, with 98% of its kinetic energy on Eu; and the lowest mode of the waves that double the cell, at L, is 76 cm⁻¹, moving the atoms mostly across the wavevector, with 85% of its kinetic energy on Eu. A mode can be low because its atoms are heavy, so these shares needn't show which atom is held most loosely.", "A separate calculation of its harmonic spectrum, by frozen waves, found no imaginary mode at its own wavevectors.", "The remaining notes are on the crystal's structure and ground state.", "Its Eu has a moment of about 6 μB, which marks it as trivalent, or nearly so. The real trivalent ion has no moment in its ground state, since its orbital moment, which is left out here, cancels its spin. r²SCAN also puts its one empty majority-spin 4f level at or just above the Fermi level, which closes any real gap or makes it far too narrow."]}, "run_times": {"this_property": ["Drawing of randomly displaced supercells: 1 s on 4 vCPUs (AMD EPYC).", "r²SCAN single point, 36 runs (spin-polarised): from 55 s (66 atoms, 24 k-points) to 4.8 min (110 atoms, 30 k-points) on 16 vCPUs, summing to 85 min.", "PBEsol+U single point, 5 runs (22 atoms, spin-polarised): from 5 s (16 k-points, light settings) to 19 s (5×5×5 k-mesh) on 4 vCPUs (Intel Xeon), summing to 47 s.", "PBEsol+U search for the lowest filling of the orbitals, 2 runs (22 atoms, 2×2×2 k-mesh, spin-polarised, light settings): 12 to 56 s each on 4 vCPUs (Intel Xeon).", "PBEsol+U relaxation (22 atoms, 3×3×3 k-mesh, spin-polarised, 5 steps): 16 s on 4 vCPUs (Intel Xeon).", "PBEsol+U single point with band energies (22 atoms, 5×5×5 k-mesh, bands at 20 k-points, spin-polarised): 15 s on 16 vCPUs (AMD EPYC).", "PBEsol+U single point with band energies (22 atoms, 5×5×5 k-mesh, bands at 2 k-points, spin-polarised): 20 s on 4 vCPUs (Intel Xeon).", "PBEsol+U DFPT permittivity and Born charges with their ground state (22 atoms, 4×4×4 k-mesh, further k-points of its own for the field's response, spin-polarised): 72 s on 16 vCPUs (AMD EPYC).", "phono3py and FourPhonon, phonon Boltzmann transport with three-phonon scattering and randomly sampled four-phonon processes, after a fit of force constants to given forces (22 atoms, 343 three-phonon q-points): 73 s on 16 vCPUs (AMD EPYC).", "Together these used 24 vCPU-hours."]}}